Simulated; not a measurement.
{"fragment": "SiHCl2", "formula": "SiHCl2", "covered_by": "Cl*, 10 in the cell, or 8.5 a nm²", "face": "CoSi(100)", "about": "Part of a network of reactions for the thermal atomic layer deposition of CoSi on itself. The slab was cut from the crystal at rev-vdW-DF2's lattice (a = 4.419 Å), and is 7.5 Å thick, with its lowest 50% of atoms held and Co and Si outermost. In rev-vdW-DF2 it had the lowest surface energy, by only 1 to 3%, of 29 endings of 6 low-index faces that aren't polar, each in its smallest cell, at chemical potentials midway between those of the film's equilibria with its two neighbouring solids. In rev-vdW-DF2's tests of this slab with Cl, CO and an adatom, a finer k-mesh than the energies' moved an energy of adsorption by up to 0.008 eV (0.5%), a wider cell (where the site was the same) by 0.005 eV (0.3%), and more held layers by 0.01 eV (0.7%), where the percentages are of those energies' mean size. The clean slab has no moment in rev-vdW-DF2, but r²SCAN+rVV10 has a magnetic state that is 20 meV an atom lower, which isn't used.", "method": "Plane-wave PAW DFT in our DFT code. rev-vdW-DF2 made the structures and vibrations, from starts that learned potentials proposed, and r²SCAN+rVV10, optB88-vdW and RPBE are single points on those structures. optB88-vdW is close kin to rev-vdW-DF2, so their agreement shows little. RPBE has no dispersion, so it binds large fragments too weakly, to the slab and to each other. A star marks what is adsorbed. Energies are electronic, with no zero-point energy unless they say so. PET-MAD ran with D3 dispersion. The slab is Co48Si48, with its lowest 48 atoms held, in a cell of 1.17 nm² by 25 Å, with a dipole correction. Its k-mesh is 2×2 shifted for structures and 3×3 for energies, which are extrapolated from a Gaussian smearing of 0.2 eV. Each energy had a search for lower electronic states. rev-vdW-DF2's also tested for a magnet, and the other methods have spin only where it found one. In a bond or a structure the slab's atoms are marked (s) and the layer's (l), and z is from the slab's highest atom under the layer alone. Atoms count as bonded within 1.22 times the sum of their covalent radii plus 0.1 Å, and hollows of different stacking aren't told apart. Wavenumbers are with the slab held still, so by the reduced mass the stretch of a bond to one of its atoms is too low, by up to about half where that atom is much the lighter. The layer is held still too, so the stretch of a heavy atom's bond to one of its light atoms can be several times too low. The layer's copies are spectators, and whatever the equation names is added to them. Every structure has that same count, which stay whole on the slab but are arranged anew, and its energy is taken against the layer alone, as its own search arranged it, which needn't be the lowest way. What is added can squeeze the spectators into the rest of a small cell, which can cost more than on a wide face at this coverage. Only a metal atom that is added, bare or in a complex, may bond to spectators, and not if one of its ligands is their like. Any other bond to one counts as another species, and so as another step. Whether such a layer would form, or last at a process's temperature, isn't tested here.", "the_layer_alone_in_rev-vdW-DF2": {"copies_by_their_bonds": {"Cl to 1 Co and 1 Si": 8, "Cl to 1 Si": 2}, "it_rebuilds_the_face": "It moves atoms of the slab by up to about 1.1 Å."}, "known_errors": ["Against 9 binding energies of H, O and small molecules on Ru, Rh and Ir, derived from measurements, the mean absolute error was 0.33 eV (29% of the mean size) in rev-vdW-DF2, 0.49 (43%) in r²SCAN+rVV10, 0.33 (29%) in optB88-vdW and 0.29 (25%) in RPBE. In rev-vdW-DF2, all of them were too strong. RPBE's error is mostly that of NH₃ and two alkanes, which it binds too weakly or not at all. In rev-vdW-DF2, 7 differences between them of over 0.2 eV (0.61 on average) were 25% off, and 100% had the right sign. So rev-vdW-DF2 missed our pass mark (0.2 eV and 25%, with differences under 50% off and 85% right in sign). Trends between faces are barely tested. No measured case had a halogen, a precursor or a large ligand, or was on Mo or a compound.", "That check is of clean faces. Among spectators only two values were checked, water's binding among O on Ru and CO's barrier to burning among O on Rh (with 0.44 of a layer, against the measured 0.5), and the mean absolute error was 0.18 eV (20% of the mean size) in rev-vdW-DF2, 0.33 (37%) in r²SCAN+rVV10, 0.18 (21%) in optB88-vdW and 0.27 (30%) in RPBE. These are too few for a pass.", "A lower arrangement may exist. A fragment that is no step's reactant has seldom had such a start.", "Of 161 random states and tops on covered faces, a search twice as long from another seed found one lower by over 0.1 eV for 29 (18%), by 1.12 eV at most, and only a higher one for 25. It found one for 1 of the 2 that had none.", "In 14 random cases with no spin in the narrower cells, VASP's r²SCAN+rVV10 gave the saddles' heights over their two ends within 0.008 eV of this program's on average (1.0% of their mean size), and 0.04 eV at worst."], "search": "The learned potential PET-MAD relaxed 124 starts, and then 64 changes to the lowest. Some were set aside, as a spectator rose out of contact with the slab (38 starts); it bonded to a spectator (37 starts); it broke up (6 starts); one of the slab's atoms left its site (3 starts); two spectators came within bonding distance (1 start). Another learned potential relaxed the lowest again. DFT relaxed 6 of the proposed structures. The given state is from one that was taken from the path of a step.", "reaction": "2 HCl(g) + SiH4(g) → SiHCl2* + 2.5 H2(g)", "its_energy_eV": {"covered": {"rev-vdW-DF2": -0.97, "r²SCAN+rVV10": -0.97, "optB88-vdW": -0.95, "RPBE": 0.63, "range": "1.60 eV, 182% of their mean size (0.02 eV without RPBE)", "signs": "differ, but only by RPBE's"}, "clean": {"rev-vdW-DF2": -3.11, "r²SCAN+rVV10": -3.41, "optB88-vdW": -2.99, "RPBE": -2.01}}, "rise_from_the_clean_face_eV": {"rev-vdW-DF2": 2.14, "r²SCAN+rVV10": 2.44, "optB88-vdW": 2.04, "RPBE": 2.64, "range": "0.60 eV, 26% of their mean size (0.40 eV without RPBE)", "signs": "agree"}, "in_rev-vdW-DF2": {"bonded": "Si to 1 Co", "bonded_on_the_clean_face": "Si to 2 Co and 3 Si; H to 1 Co; Cl to 1 Co", "bonds_to_the_slab_Å": {"Si2–Co(s)": [2.3]}, "own_bonds_Å": {"Cl1–Si2": 2.09, "Si2–H3": 1.48, "Si2–Cl4": 2.08}, "bader_charge_e": 0.03, "bader_charges_e": {"Cl1": -0.71, "Si2": 2.06, "H3": -0.58, "Cl4": -0.73}, "work_function_eV": {"the_layer_alone": 5.66, "with_it": 6.14}, "moment_of_the_cell_μB": 0.53, "wavenumbers_cm-1": "70 87 97 117 119 212 239 477 505 690 749 2180", "to_the_nearest_spectators_Å": ["H3–Cl(l) 2.40", "Cl4–Cl(l) 3.16", "Cl1–Cl(l) 3.20"], "structure_Å": "Cl1 0.00 0.00 2.72; Si2 -1.65 0.48 1.54; H3 -1.97 1.85 1.99; Cl4 -3.15 -0.67 2.39; Co(s) -1.59 0.43 -0.76; Cl(l) -1.29 4.10 1.49; Cl(l) -5.64 -2.13 1.10; Cl(l) 1.78 2.06 1.03"}, "doubts": ["Some of these results are doubtful; see the notes after them."], "notes_on_the_results": {"doubts": ["SiHCl2*, with the layer, moves an atom of the slab by about 1.22 Å, so it doesn't simply lie on the face as that was cut.", "SiHCl2* has a moment, but r²SCAN+rVV10 would make the whole slab a magnet. So that method ran without spin, and its energy includes rev-vdW-DF2's change with spin, of -0.01 eV."]}, "run_times": ["a search for a fragment's layers with the learned potential PET-MAD (114 atoms): 3,923 s on 16 vCPUs (AMD EPYC).", "anneals by molecular dynamics, and relaxations with a learned potential, and not DFT (106 atoms): 85 s on one shared H100.", "relaxations with a learned potential, and not DFT, 2 runs (106 to 110 atoms): 1 to 2 s each on one shared H100.", "rev-vdW-DF2 relaxation of a slab in our DFT code, 11 runs (106 to 110 atoms): 89 to 443 s each on 16 vCPUs (AMD EPYC, Intel Xeon).", "rev-vdW-DF2 single point on a slab in our DFT code, with a search for lower electronic states, 4 runs (106 to 110 atoms): 36 to 758 s each on 16 vCPUs (AMD EPYC).", "a search for a fragment's poses with the learned potential PET-MAD (100 atoms): 663 s on 16 vCPUs (AMD EPYC).", "a search for a fragment's poses among spectators with the learned potential PET-MAD (110 atoms): 904 s on 16 vCPUs (Intel Xeon).", "r²SCAN+rVV10 single point on a slab in our DFT code, with a search for lower electronic states, 2 runs (106 to 110 atoms): 188 to 532 s each on 16 vCPUs (AMD EPYC, Intel Xeon).", "optB88-vdW single point on a slab in our DFT code, with a search for lower electronic states (106 atoms): 56 s on 16 vCPUs (AMD EPYC).", "RPBE single point on a slab in our DFT code, with a search for lower electronic states (106 atoms): 47 s on 16 vCPUs (AMD EPYC).", "rev-vdW-DF2 force constants of an adsorbate by finite differences in our DFT code (110 atoms): 360 s on 16 vCPUs (AMD EPYC).", "optB88-vdW single point on a slab in our DFT code, with a search for lower electronic states (110 atoms): 423 s on 32 vCPUs (AMD EPYC).", "RPBE single point on a slab in our DFT code, with a search for lower electronic states (110 atoms): 462 s on 32 vCPUs (AMD EPYC)."]}